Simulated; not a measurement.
{"formula": "K3MoF8", "space_group": "C2/c", "property": "orbital make-up of the electronic states", "method": {"name": "r²SCAN+U (U = 2.7 eV on Mo), with Löwdin's projections of the states", "program": "our DFT code", "known_error": "In our tests on eleven compounds of Cr to Ni, VASP's U, which acts on other orbitals than our DFT code's, gave the d states 1 to 9 points more of the valence edge, in one made the lowest empty state another band's, and moved the d states' centre up by up to 0.4 eV and the anion's p down by up to 0.6 in the five where those were compared, while another choice of orbitals often changes a share by 10 to 60% of itself."}, "notes": ["Our DFT code projects the states on free atoms' orbitals, made orthogonal by Löwdin's method, and our own script averages over energy, so counts and shares are approximate.", "A shell's centre is the mean energy of the middle 80% of its filled states, over all its element's atoms, and its marks are the means around their 10% and 90% points. Its count includes its share of the bonds, so a formally empty shell has one too.", "What a shell has below the lowest energy that is counted, as in the 2s bands of N, O and F, is left out, so its count can be short.", "Energies are from the valence-band top, and states are counted down to −12 eV, or −17 for K 3p. A shell may have gaps between its marks, so its centre is a mean and needn't be a level. Weight in a distant band can pull a mark far out, and the centre too.", "The U lowers the filled states of the shell that it acts on and raises the empty ones, so these figures depend on its size.", "The shares of the highest filled and the lowest empty state are means over any states that are degenerate with them. Those within 0.3 eV can differ, since a flatter band nearby can outweigh that state.", "The rest of the states lies in shells that aren't named, such as most elements' outer s, or in no orbital, as between the atoms. Most metals' empty p shells aren't projected on, so their neighbours' counts and shares take in part of that weight.", "The remaining notes are on the crystal's structure and ground state.", "The gap in r²SCAN+U may be too narrow, but a U on Mo or W can also open a gap in a crystal that is really a metal.", "r²SCAN+U can choose the wrong magnetic order, or give one to a crystal that really has none.", "A U can give moments to a compound with one d electron that really has none, as it does the metal SrVO₃, and VO₂, whose ions really pair."], "caution": "The crystal's structure or ground state is in some doubt; see the notes after the results.", "structure": {"cell": {"a": 12.163, "b": 6.014, "c": 12.044, "beta": 120.81}, "sites": [["K", "4a", 0, 0, 0], ["K", "8f", 0.221, 0.4893, 0.1058], ["Mo", "4e", 0, 0.433, 0.25], ["F", "8f", 0.0069, 0.382, 0.6158], ["F", "8f", 0.1078, 0.2473, 0.4071], ["F", "8f", 0.1178, 0.2566, 0.2124], ["F", "8f", 0.1657, 0.4052, 0.8434]], "relaxed_in": "r²SCAN+U (U = 2.7 eV on Mo)", "starting_structure": "a guess, made by putting other elements into another crystal's structure, and relaxing or resizing it with learned potentials"}, "values": {"filled_shells": {"K 3p": {"electrons_per_atom": 6.0, "centre_eV": -11.2, "lower_mark_eV": -11.6, "upper_mark_eV": -11.0}, "Mo 4d": {"electrons_per_atom": 3.1, "centre_eV": -4.76, "lower_mark_eV": -5.7, "upper_mark_eV": -0.1}, "F 2p": {"electrons_per_atom": 5.6, "centre_eV": -3.3, "lower_mark_eV": -5.3, "upper_mark_eV": -1.9}}, "shares_within_0.3_eV_of_the_valence_band_top_percent": {"Mo 4d": 55, "F 2p": 40, "the rest": 4}, "shares_within_0.3_eV_of_the_conduction_band_bottom_percent": {"Mo 4d": 65, "F 2p": 28, "the rest": 7}, "shares_of_the_highest_filled_state_percent": {"Mo 4d": 54, "F 2p": 41, "the rest": 4}, "shares_of_the_lowest_empty_state_percent": {"Mo 4d": 65, "F 2p": 28, "the rest": 7}, "other_spins_edge_below_the_valence_band_top_eV": 1.57, "other_spins_edge_above_the_conduction_band_bottom_eV": 0.3, "top_and_bottom_have_opposite_spins": false}, "ground_state": {"method": "r²SCAN+U", "program": "our DFT code", "energy_above_hull_meV_per_atom": 0, "magnetic_order": "ferromagnetic", "kind_of_order_is_decided_in_this_method": false}, "notes_on_the_results": {"notes": ["The highest energy at which K 3p holds most of the states is −10.95 eV, and the next band begins 5.05 eV above that.", "The remaining notes are on the crystal's structure and ground state.", "The magnetic order is undecided, since the lowest states are too close to rank with confidence.", "The electrons with a U may settle in several states, and this is the lowest that a search found in this cell."]}, "run_times": {"this_property": ["Our DFT code, r²SCAN+U single point with density of states (24 atoms, 5×5×5 k-mesh, 11×11×11 k-mesh for the density of states, spin-polarised): 5.2 min on 16 vCPUs (Intel Xeon)."]}}